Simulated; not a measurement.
{"formula": "Ta2C", "space_group": "P-3m1", "property": "relaxed structure and ground state", "method": {"name": "vdW-DF3-opt2", "program": "VASP 6.6.1", "in_general": "The crystal is relaxed with density functional theory in VASP, a plane-wave PAW code, using vdW-DF3-opt2, a nonlocal van der Waals functional, with spin. DFT starts from a learned potential's guess (PET-MAD or PET-OMat) where that lies near the starting structure, and from the starting structure too where the guess goes far. A few collinear magnetic orders are tried wherever a moment survives, and the relaxation keeps the starting symmetry unless such an order lowers it. All this is at 0 K, for perfectly ordered crystals, without zero-point energy, spin–orbit coupling or a Hubbard U. VASP gives the energies, forces and stresses, and our own optimiser moves the atoms and the cell, with the stress corrected for the finite cutoff."}, "values": {"volume_Å3_per_atom": 13.76, "density_g_per_cm3": 15.04, "formation_energy_eV_per_atom": -0.645, "band_gap_eV": 0.0, "magnetic_order": "none"}, "structure": {"cell": {"a": 3.107, "c": 4.937}, "sites": [["Ta", "2d", "1/3", "2/3", 0.2542], ["C", "1a", 0, 0, 0]], "relaxed_in": "vdW-DF3-opt2", "starting_structure": "a measured one from the Crystallography Open Database", "before_relaxation": {"space_group": "P-3m1", "cell": {"a": 3.106, "c": 4.946}, "sites": [["Ta", "2d", "1/3", "2/3", 0.252], ["C", "1a", 0, 0, 0]]}}, "measured": ["Measured at an unlisted temperature: a = 3.106 Å and c = 4.946 Å (Zeitschrift für Kristallographie - New Crystal Structures 216, 329, 2001; COD 8101059). The relaxed volume is 0.1% smaller. In the measured cell, the relaxed fractional coordinates put every atom within 0.02 Å of its measured place."], "notes_on_the_results": {"notes": ["Relaxed Ta₂C: space group P-3m1, 3 atoms in the primitive cell, 13.76 Å³ per atom, 15.04 g/cm³", "Neighbours: Ta has 3 C at 2.19 Å and 12 Ta (3 at 3.02, 3 at 3.09 and 6 at 3.11 Å). C has 6 Ta at 2.19 Å [CTa₆ octahedron].", "Formation energy: −0.645 eV per atom, from bcc Ta (space group Im-3m) and graphite (space group P6_3/mmc).", "Magnetism: no moments. No lower state came from starting with parallel spins.", "Band gap (vdW-DF3-opt2): none, so it is a metal. Its electrons could fill whole bands, but these overlap the next by at least 0.78 eV. The density of states at the Fermi level, averaged over about 0.1 eV, is 0.22 per eV per atom."]}, "run_times": {"this_calculation": ["VASP, vdW-DF3-opt2 single point, 3 runs (3 atoms, light settings): from 17 s (700 k-points) to 30 s (700 k-points, spin-polarised) on 16 vCPUs (AMD EPYC), summing to 67 s.", "The learned potential PET-OMat, finite-difference Hessian to precondition DFT's relaxation, 2 runs (3 atoms): 7 to 8 s each on 4 vCPUs (AMD EPYC).", "VASP, vdW-DF3-opt2 relaxation, 2 runs (3 atoms): 50 s (450 k-points, 4 steps) and 2.0 min (3,179 k-points, 3 steps) on 16 vCPUs (AMD EPYC).", "VASP, vdW-DF3-opt2 single point with band energies (3 atoms, 1,352 k-points, bands at 349 k-points): 45 s on 16 vCPUs (AMD EPYC).", "Together these used 76 vCPU-minutes."]}}